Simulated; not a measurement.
{"formula": "NiPt9Sn2", "space_group": "P4/mmm", "property": "relaxed structure and formation energy", "method": {"name": "r²SCAN", "program": "our DFT code", "known_error": "On magnetic metals in our tests, it missed measured formation enthalpies by 0.08 eV per atom and volumes by 2% on average. Its competing phases and elements may have used any of our builds. Put on one zero, their energies agreed within 0.13 meV per atom in nine of ten, but about one magnetic run in fifty ended in another state."}, "notes": ["A learned potential took the relaxation's first steps, and DFT finished it. No distortion of lower symmetry was looked for, except any that an order of spins or orbitals brings, so the crystal may be unstable against one.", "The values with spin–orbit coupling rest on a further run, with no atom moved and the spins started along c. All the others leave it out. In our tests on six compounds, our DFT code and VASP differed by 0.01 eV per atom on average in the coupling's effect on the formation energy.", "The hull is built from a list of measured and predicted phases of these elements, in the same method. Most of those were relaxed by a learned potential and then loosely by DFT, which in a few left the potential's cell as it was.", "In our tests the cohesive energies of 22 transition metals missed by 0.4 eV per atom on average, and a compound carries its elements' errors in proportion.", "The states at the Fermi level are averaged over about 0.1 eV.", "A label such as Pt1 counts that element's sites, in the structure's order.", "The formation energy is relative to ferromagnetic fcc Ni, fcc Pt and grey Sn.", "Our list of phases has no other structure of this formula, so none was compared.", "r²SCAN puts grey tin, the reference for Sn, about 0.1 eV per atom too far below white tin, the metal (against the real difference in Mehl et al., arXiv:2010.07168). So a metal's formation energy can be about 0.1 eV too high for each Sn atom, as our fit to measured intermetallics also finds, with a wide scatter. That changes its energy above the hull only where elemental Sn is a competing phase.", "r²SCAN can give a metal moments that are too large, or that the real one lacks, and can choose the wrong order."], "caution": "Some of these results are doubtful; see the notes after them.", "values": {"formation_energy_eV_per_atom": -0.265, "energy_above_hull_meV_per_atom": 31, "cohesive_energy_eV_per_atom": 5.46, "band_gap_eV": 0.0, "states_at_fermi_level_per_eV_per_atom": 0.62, "unenhanced_sommerfeld_coefficient_mJ_per_K2_per_mol_of_atoms": 1.45, "density_g_per_cm3": 18.07, "volume_Å3_per_atom": 15.71, "magnetic_order": "ferromagnetic", "kind_of_order_is_decided_in_this_method": false, "net_moment_μB_per_formula_unit": 2.32, "formation_energy_with_spin_orbit_eV_per_atom": -0.237, "band_gap_with_spin_orbit_eV": 0.0, "states_at_fermi_level_with_spin_orbit_per_eV_per_atom": 0.59, "dimensions_of_bonding": 3, "is_polar": false, "nearest_neighbours_Å": {"Ni–Pt": 2.73, "Pt–Pt": 2.73, "Pt–Sn": 2.81}, "neighbours": {"Ni": "12 Pt (8 at 2.73 and 4 at 2.81 Å) [cuboctahedron]", "Pt1": "8 Pt at 2.73 Å and 4 Ni at 2.81 Å [cuboctahedron]", "Pt2": "8 Pt (4 at 2.81 and 4 at 2.84 Å) and 4 Sn at 2.87 Å [cuboctahedron]", "Pt3": "4 Sn at 2.81 Å and 8 Pt (4 at 2.84 and 4 at 2.87 Å) [cuboctahedron]", "Pt4": "2 Ni at 2.73 Å, 8 Pt (2 at 2.73, 4 at 2.81 and 2 at 2.87 Å) and 2 Sn at 2.83 Å [cuboctahedron]", "Sn": "12 Pt (4 at 2.81, 4 at 2.83 and 4 at 2.87 Å) [cuboctahedron]"}, "shortest_distances_of_other_pairs_Å": {"Ni–Sn": 3.88, "Ni–Ni": 3.98, "Sn–Sn": 3.98}, "lowest_mixture_of_other_formulas": [{"formula": "Pt3Sn", "space_group": "Pm-3m", "share_of_atoms": 0.667, "formation_energy_eV_per_atom": -0.393, "structure_is_from": "the Materials Project"}, {"formula": "Ni2Pt7", "space_group": "P-31m", "share_of_atoms": 0.25, "formation_energy_eV_per_atom": -0.093, "structure_is_from": "Alexandria"}, {"formula": "NiPt2", "space_group": "I4/mmm", "share_of_atoms": 0.083, "formation_energy_eV_per_atom": -0.125, "structure_is_from": "Alexandria"}], "energy_above_that_mixture_meV_per_atom": 31}, "structure": {"cell": {"a": 3.98, "c": 11.904}, "sites": [["Ni", "1a", 0, 0, 0], ["Pt", "1c", 0.5, 0.5, 0], ["Pt", "2e", 0, 0.5, 0.5], ["Pt", "2h", 0.5, 0.5, 0.3301], ["Pt", "4i", 0, 0.5, 0.1565], ["Sn", "2g", 0, 0, 0.3258]], "relaxed_in": "r²SCAN", "before_relaxation": {"source": "a calculated one from the Alexandria database", "space_group": "P4/mmm", "cell": {"a": 4.009, "c": 12.015}, "sites": [["Ni", "1a", 0, 0, 0], ["Pt", "1c", 0.5, 0.5, 0], ["Pt", "2e", 0, 0.5, 0.5], ["Pt", "2h", 0.5, 0.5, 0.3297], ["Pt", "4i", 0, 0.5, 0.1564], ["Sn", "2g", 0, 0, 0.3252]]}}, "notes_on_the_results": {"notes": ["The relaxed crystal is itself among the listed phases, one from Alexandria.", "The magnetic order is undecided, since an order that lay near or below parallel spins in rougher runs has no final run on this structure.", "A distortion to a lower symmetry strains the crystal by up to 0.6% and shifts atoms by up to 0.04 Å, which is averaged out in the structure that is given."]}, "run_times": {"relaxation_and_ground_state": ["The learned potential PET-OMat, first guess at the structure, which DFT may not use (12 atoms): 7 s on 4 vCPUs (AMD EPYC).", "Our DFT code, r²SCAN single point, 2 runs (12 atoms, spin-polarised): 49 s (50 k-points) and 2.5 min (256 k-points, light settings) on 4 vCPUs (Intel Xeon).", "Our DFT code, r²SCAN single point, 9 runs (spin-polarised): from 15 s (24 atoms, 128 k-points, light settings) to 96 s (24 atoms, 400 k-points) on 16 vCPUs, summing to 7.4 min.", "Our DFT code, r²SCAN single point (24 atoms, 280 k-points, spin-polarised): 8.7 min on 32 vCPUs (Intel Xeon).", "Our DFT code, r²SCAN relaxation, 5 runs (spin-polarised): from 1.7 min (12 atoms, 196 k-points, 6 steps) to 17 min (24 atoms, 112 k-points, 6 steps) on 16 vCPUs, summing to 32 min.", "Our DFT code, r²SCAN single point (12 atoms, 256 k-points, light settings): 25 s on 4 vCPUs (Intel Xeon).", "Our DFT code, r²SCAN single point, 2 runs (spin-polarised): 44 s (12 atoms, 486 k-points) and 48 s (24 atoms, 280 k-points) on 16 vCPUs.", "Our DFT code, r²SCAN relaxation (24 atoms, 280 k-points, spin-polarised, 5 steps): 1.8 min on 16 vCPUs (AMD EPYC).", "Our DFT code, r²SCAN single point with band energies (12 atoms, 486 k-points, bands at 216 k-points, spin-polarised): 1.7 min on 16 vCPUs (Intel Xeon).", "Our DFT code, r²SCAN single point with density of states (12 atoms, 96 k-points, 768-point k-mesh for the density of states, spin-polarised): 24 s on 16 vCPUs (Intel Xeon).", "Our DFT code, r²SCAN+SOC single point with density of states (12 atoms, 96 k-points, 768-point k-mesh for the density of states): 51 s on 16 vCPUs (AMD EPYC).", "Together these used 17 vCPU-hours."]}}